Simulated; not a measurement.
{"material": "amorphous La₀.₉Ca₀.₁O₁.₄₅ on GaN", "family": "amorphous insulators on GaN and silicon carbide", "design": {"channel": "GaN", "host": "La", "guest": "Ca", "share": 0.1, "nitrogen": 0}, "what": "one periodic stack of amorphous La₀.₉Ca₀.₁O₁.₄₅ and GaN(0001), with two interfaces", "formula": "Ca4Ga120La36H18N120O67", "method": "Quenched from the melt with the learned potential PET-MAD, and partly relaxed in r²SCAN with the channel's inner planes held. The barriers use this stack's line-up, HSE06 edges for the channel, and dielectric-dependent PBE0 edges for the vibrating glass. The channel is two mirrored halves, whose backs are capped with hydrogen and face each other across a gap.", "check_against_measurements": {"summary": "Barriers for holes were compared with 18 photoemission values from three groups, mostly of simple oxides on GaN. A change of insulator within one group's values was 0.63 eV off, against 1.03 eV for predicting no change, but among the metal oxides alone it was hardly better than predicting no change. Barriers for electrons failed the same check (1.6 eV off, no better than no change), and oxynitrides, the interface's own dipole and the other properties are unchecked.", "properties": {"barrier for holes": {"bar": "missed, with an error in a change of 0.63 eV, where 0.5 was allowed and predicting no change gives 1.03", "least_change_taken_as_resolved": "0.65 eV"}}, "failed": {"barrier for electrons": "an error in a change of 1.63 eV, against a bar of 0.50 and 1.60 for predicting no change"}}, "known_limit": "Against 12 measured cases on GaN and SiC, ten of this method's conduction edges were within about 0.8 eV, as often high as low. MgO's was about 3 eV too low, and that of an oxide of Al and Ti 1.5 eV too high. So a change in the barrier for electrons between insulators was no better than predicting none.", "caveats": ["By our own rule, a cell is partly crystallised if its cations' strongest Bragg peak is over half a perfect crystal's. Glassy ones have 0.15 to 0.4 of it, and some lie between.", "The hybrid's gaps of these glasses can miss those of real films by about 2 eV either way. Silica's is 9.9 eV against a measured 8.9 (Afanas'ev and Stesmans, 2000), and MgO's barriers on GaN are 2.3 eV for holes and 0.1 for electrons, against a measured 1.2 and 2.8 (Supardan and colleagues, 2019)."], "against_photoemission": "This very pair wasn't compared. In the check's La₂O₃ on GaN, the barrier for holes is 0.97 eV below one group's measured value. This design may miss by another amount.", "quench_ps": 13.8, "partly_crystallised": false, "strongest_bragg_peak_of_the_cations": 0.432, "barriers_ev": {"electrons": 1.917, "holes": -0.309}, "r2scan_gap_at_one_k_point_ev": 1.527, "largest_force_left_ev_angstrom": 0.15, "structure_from_learned_potential": {"lattice_angstrom": [[9.567, 5.524, 0.0], [-9.567, 5.524, 0.0], [0.0, 0.0, 48.976]], "sites_fractional": [["Ga", 0.0025, 0.4991, 0.5731], ["Ga", 0.1685, 0.8355, 0.5747], ["Ga", 0.9974, 0.9897, 0.5725], ["Ga", 0.165, 0.3283, 0.5644], ["Ga", 0.3294, 0.6609, 0.5729], ["Ga", 0.3402, 0.1854, 0.571], ["Ga", 0.4847, 0.4788, 0.5715], ["Ga", 0.6576, 0.8263, 0.5774], ["Ga", 0.4983, 0.0033, 0.5764], ["Ga", 0.6734, 0.332, 0.5637], ["Ga", 0.8182, 0.6524, 0.5749], ["Ga", 0.8379, 0.1606, 0.5756], ["N", 0.1671, 0.6677, 0.5601], ["N", 0.3346, 0.0094, 0.5617], ["N", 0.1634, 0.1605, 0.5583], ["N", 0.3308, 0.4963, 0.558], ["N", 0.4962, 0.8341, 0.5619], ["N", 0.5095, 0.3332, 0.5559], ["N", 0.6527, 0.6572, 0.562], ["N", 0.8283, 0.9909, 0.5613], ["N", 0.6708, 0.1623, 0.5611], ["N", 0.838, 0.4999, 0.5587], ["N", 0.9924, 0.8197, 0.5609], ["N", 0.9974, 0.3288, 0.5597], ["Ga", 0.1672, 0.6676, 0.5202], ["Ga", 0.3337, 0.0004, 0.5207], ["Ga", 0.1657, 0.1636, 0.5182], ["Ga", 0.3348, 0.502, 0.5181], ["Ga", 0.5005, 0.8338, 0.5211], ["Ga", 0.4999, 0.3336, 0.5169], ["Ga", 0.6657, 0.6669, 0.5209], ["Ga", 0.832, 0.998, 0.5209], ["Ga", 0.6667, 0.1628, 0.5195], ["Ga", 0.8363, 0.5032, 0.5187], ["Ga", 0.9993, 0.8308, 0.5206], ["Ga", 0.9973, 0.3327, 0.5191], ["N", 0.0, 0.5, 0.5068], ["N", 0.1667, 0.8333, 0.5068], ["N", 0.0, 0.0, 0.5068], ["N", 0.1667, 0.3333, 0.5068], ["N", 0.3333, 0.6667, 0.5068], ["N", 0.3333, 0.1667, 0.5068], ["N", 0.5, 0.5, 0.5068], ["N", 0.6667, 0.8333, 0.5068], ["N", 0.5, 0.0, 0.5068], ["N", 0.6667, 0.3333, 0.5068], ["N", 0.8333, 0.6667, 0.5068], ["N", 0.8333, 0.1667, 0.5068], ["Ga", 0.0, 0.5, 0.4668], ["Ga", 0.1667, 0.8333, 0.4668], ["Ga", 0.0, 0.0, 0.4668], ["Ga", 0.1667, 0.3333, 0.4668], ["Ga", 0.3333, 0.6667, 0.4668], ["Ga", 0.3333, 0.1667, 0.4668], ["Ga", 0.5, 0.5, 0.4668], ["Ga", 0.6667, 0.8333, 0.4668], ["Ga", 0.5, 0.0, 0.4668], ["Ga", 0.6667, 0.3333, 0.4668], ["Ga", 0.8333, 0.6667, 0.4668], ["Ga", 0.8333, 0.1667, 0.4668], ["N", 0.1667, 0.6667, 0.4538], ["N", 0.3333, 1.0, 0.4538], ["N", 0.1667, 0.1667, 0.4538], ["N", 0.3333, 0.5, 0.4538], ["N", 0.5, 0.8333, 0.4538], ["N", 0.5, 0.3333, 0.4538], ["N", 0.6667, 0.6667, 0.4538], ["N", 0.8333, 1.0, 0.4538], ["N", 0.6667, 0.1667, 0.4538], ["N", 0.8333, 0.5, 0.4538], ["N", 0.0, 0.8333, 0.4538], ["N", 1.0, 0.3333, 0.4538], ["Ga", 0.1667, 0.6667, 0.4138], ["Ga", 0.3333, 1.0, 0.4138], ["Ga", 0.1667, 0.1667, 0.4138], ["Ga", 0.3333, 0.5, 0.4138], ["Ga", 0.5, 0.8333, 0.4138], ["Ga", 0.5, 0.3333, 0.4138], ["Ga", 0.6667, 0.6667, 0.4138], ["Ga", 0.8333, 1.0, 0.4138], ["Ga", 0.6667, 0.1667, 0.4138], ["Ga", 0.8333, 0.5, 0.4138], ["Ga", 0.0, 0.8333, 0.4138], ["Ga", 1.0, 0.3333, 0.4138], ["N", 0.0, 0.5, 0.4007], ["N", 0.1667, 0.8333, 0.4007], ["N", 0.0, 0.0, 0.4007], ["N", 0.1667, 0.3333, 0.4007], ["N", 0.3333, 0.6667, 0.4007], ["N", 0.3333, 0.1667, 0.4007], ["N", 0.5, 0.5, 0.4007], ["N", 0.6667, 0.8333, 0.4007], ["N", 0.5, 0.0, 0.4007], ["N", 0.6667, 0.3333, 0.4007], ["N", 0.8333, 0.6667, 0.4007], ["N", 0.8333, 0.1667, 0.4007], ["Ga", 0.0, 0.5, 0.3608], ["Ga", 0.1667, 0.8333, 0.3608], ["Ga", 0.0, 0.0, 0.3608], ["Ga", 0.1667, 0.3333, 0.3608], ["Ga", 0.3333, 0.6667, 0.3608], ["Ga", 0.3333, 0.1667, 0.3608], ["Ga", 0.5, 0.5, 0.3608], ["Ga", 0.6667, 0.8333, 0.3608], ["Ga", 0.5, 0.0, 0.3608], ["Ga", 0.6667, 0.3333, 0.3608], ["Ga", 0.8333, 0.6667, 0.3608], ["Ga", 0.8333, 0.1667, 0.3608], ["N", 0.1667, 0.6667, 0.3477], ["N", 0.3333, 1.0, 0.3477], ["N", 0.1667, 0.1667, 0.3477], ["N", 0.3333, 0.5, 0.3477], ["N", 0.5, 0.8333, 0.3477], ["N", 0.5, 0.3333, 0.3477], ["N", 0.6667, 0.6667, 0.3477], ["N", 0.8333, 1.0, 0.3477], ["N", 0.6667, 0.1667, 0.3477], ["N", 0.8333, 0.5, 0.3477], ["N", 0.0, 0.8333, 0.3477], ["N", 1.0, 0.3333, 0.3477], ["H", 0.3333, 1.0, 0.3269], ["H", 0.1667, 0.1667, 0.3269], ["H", 0.3333, 0.5, 0.3269], ["H", 0.5, 0.8333, 0.3269], ["H", 0.6667, 0.6667, 0.3269], ["H", 0.6667, 0.1667, 0.3269], ["H", 0.8333, 0.5, 0.3269], ["H", 0.0, 0.8333, 0.3269], ["H", 1.0, 0.3333, 0.3269], ["Ga", 0.01, 0.503, 0.9974], ["Ga", 0.1662, 0.8438, 0.9966], ["Ga", 0.0015, 0.9991, 0.0097], ["Ga", 0.1607, 0.3204, 0.9989], ["Ga", 0.3349, 0.6662, 0.011], ["Ga", 0.3449, 0.1676, 0.9985], ["Ga", 0.4991, 0.5051, 0.0005], ["Ga", 0.6832, 0.8351, 0.9981], ["Ga", 0.497, 0.9911, 0.9982], ["Ga", 0.6673, 0.3325, 0.0063], ["Ga", 0.8335, 0.6584, 0.9979], ["Ga", 0.8341, 0.1699, 0.9986], ["N", 0.1692, 0.6757, 0.0125], ["N", 0.3356, 0.9979, 0.0126], ["N", 0.1754, 0.1634, 0.014], ["N", 0.3251, 0.4917, 0.0141], ["N", 0.5105, 0.8311, 0.013], ["N", 0.5034, 0.3397, 0.0138], ["N", 0.6717, 0.6659, 0.013], ["N", 0.8364, 0.0064, 0.0142], ["N", 0.6619, 0.161, 0.0125], ["N", 0.8405, 0.4962, 0.0128], ["N", 0.9958, 0.827, 0.0133], ["N", 0.002, 0.3342, 0.0124], ["Ga", 0.1632, 0.6678, 0.0535], ["Ga", 0.3333, 0.9995, 0.0523], ["Ga", 0.1704, 0.1688, 0.0541], ["Ga", 0.3323, 0.4958, 0.0544], ["Ga", 0.5049, 0.8368, 0.0538], ["Ga", 0.4992, 0.3339, 0.0538], ["Ga", 0.6679, 0.667, 0.0526], ["Ga", 0.8314, 0.0009, 0.0541], ["Ga", 0.6661, 0.1646, 0.0532], ["Ga", 0.8356, 0.5009, 0.0533], ["Ga", 0.9995, 0.8297, 0.0537], ["Ga", 0.0002, 0.3337, 0.0523], ["N", 0.0, 0.5, 0.0661], ["N", 0.1667, 0.8333, 0.0661], ["N", 0.0, 0.0, 0.0661], ["N", 0.1667, 0.3333, 0.0661], ["N", 0.3333, 0.6667, 0.0661], ["N", 0.3333, 0.1667, 0.0661], ["N", 0.5, 0.5, 0.0661], ["N", 0.6667, 0.8333, 0.0661], ["N", 0.5, 0.0, 0.0661], ["N", 0.6667, 0.3333, 0.0661], ["N", 0.8333, 0.6667, 0.0661], ["N", 0.8333, 0.1667, 0.0661], ["Ga", 0.0, 0.5, 0.1061], ["Ga", 0.1667, 0.8333, 0.1061], ["Ga", 0.0, 0.0, 0.1061], ["Ga", 0.1667, 0.3333, 0.1061], ["Ga", 0.3333, 0.6667, 0.1061], ["Ga", 0.3333, 0.1667, 0.1061], ["Ga", 0.5, 0.5, 0.1061], ["Ga", 0.6667, 0.8333, 0.1061], ["Ga", 0.5, 0.0, 0.1061], ["Ga", 0.6667, 0.3333, 0.1061], ["Ga", 0.8333, 0.6667, 0.1061], ["Ga", 0.8333, 0.1667, 0.1061], ["N", 0.1667, 0.6667, 0.1191], ["N", 0.3333, 1.0, 0.1191], ["N", 0.1667, 0.1667, 0.1191], ["N", 0.3333, 0.5, 0.1191], ["N", 0.5, 0.8333, 0.1191], ["N", 0.5, 0.3333, 0.1191], ["N", 0.6667, 0.6667, 0.1191], ["N", 0.8333, 1.0, 0.1191], ["N", 0.6667, 0.1667, 0.1191], ["N", 0.8333, 0.5, 0.1191], ["N", 0.0, 0.8333, 0.1191], ["N", 1.0, 0.3333, 0.1191], ["Ga", 0.1667, 0.6667, 0.1591], ["Ga", 0.3333, 1.0, 0.1591], ["Ga", 0.1667, 0.1667, 0.1591], ["Ga", 0.3333, 0.5, 0.1591], ["Ga", 0.5, 0.8333, 0.1591], ["Ga", 0.5, 0.3333, 0.1591], ["Ga", 0.6667, 0.6667, 0.1591], ["Ga", 0.8333, 1.0, 0.1591], ["Ga", 0.6667, 0.1667, 0.1591], ["Ga", 0.8333, 0.5, 0.1591], ["Ga", 0.0, 0.8333, 0.1591], ["Ga", 1.0, 0.3333, 0.1591], ["N", 0.0, 0.5, 0.1722], ["N", 0.1667, 0.8333, 0.1722], ["N", 0.0, 0.0, 0.1722], ["N", 0.1667, 0.3333, 0.1722], ["N", 0.3333, 0.6667, 0.1722], ["N", 0.3333, 0.1667, 0.1722], ["N", 0.5, 0.5, 0.1722], ["N", 0.6667, 0.8333, 0.1722], ["N", 0.5, 0.0, 0.1722], ["N", 0.6667, 0.3333, 0.1722], ["N", 0.8333, 0.6667, 0.1722], ["N", 0.8333, 0.1667, 0.1722], ["Ga", 0.0, 0.5, 0.2121], ["Ga", 0.1667, 0.8333, 0.2121], ["Ga", 0.0, 0.0, 0.2121], ["Ga", 0.1667, 0.3333, 0.2121], ["Ga", 0.3333, 0.6667, 0.2121], ["Ga", 0.3333, 0.1667, 0.2121], ["Ga", 0.5, 0.5, 0.2121], ["Ga", 0.6667, 0.8333, 0.2121], ["Ga", 0.5, 0.0, 0.2121], ["Ga", 0.6667, 0.3333, 0.2121], ["Ga", 0.8333, 0.6667, 0.2121], ["Ga", 0.8333, 0.1667, 0.2121], ["N", 0.1667, 0.6667, 0.2252], ["N", 0.3333, 1.0, 0.2252], ["N", 0.1667, 0.1667, 0.2252], ["N", 0.3333, 0.5, 0.2252], ["N", 0.5, 0.8333, 0.2252], ["N", 0.5, 0.3333, 0.2252], ["N", 0.6667, 0.6667, 0.2252], ["N", 0.8333, 1.0, 0.2252], ["N", 0.6667, 0.1667, 0.2252], ["N", 0.8333, 0.5, 0.2252], ["N", 0.0, 0.8333, 0.2252], ["N", 1.0, 0.3333, 0.2252], ["H", 0.3333, 1.0, 0.246], ["H", 0.1667, 0.1667, 0.246], ["H", 0.3333, 0.5, 0.246], ["H", 0.5, 0.8333, 0.246], ["H", 0.6667, 0.6667, 0.246], ["H", 0.6667, 0.1667, 0.246], ["H", 0.8333, 0.5, 0.246], ["H", 0.0, 0.8333, 0.246], ["H", 1.0, 0.3333, 0.246], ["O", 0.4101, 0.6769, 0.8195], ["O", 0.5276, 0.7453, 0.9225], ["O", 0.2517, 0.7739, 0.9183], ["O", 0.1442, 0.8823, 0.961], ["La", 0.991, 0.6694, 0.6349], ["Ca", 0.2166, 0.4496, 0.8239], ["O", 0.8293, 0.6169, 0.962], ["La", 0.7155, 0.2401, 0.6387], ["La", 0.9032, 0.5518, 0.8286], ["O", 0.4181, 0.3547, 0.7285], ["O", 0.8656, 0.8158, 0.8152], ["La", 0.2496, 0.0756, 0.6351], ["O", 0.651, 0.7673, 0.8689], ["O", 0.5133, 0.4541, 0.9054], ["O", 0.0597, 0.2752, 0.8545], ["O", 0.027, 0.9953, 0.6089], ["O", 0.1933, 0.6596, 0.6571], ["O", 0.4008, 0.1935, 0.9633], ["La", 0.2254, 0.2288, 0.8748], ["O", 0.2154, 0.1165, 0.9165], ["La", 0.4557, 0.2044, 0.6999], ["O", 0.7236, 0.5643, 0.8516], ["O", 0.6859, 0.3449, 0.7169], ["La", 0.0503, 0.9899, 0.7], ["O", 0.0219, 0.5553, 0.713], ["O", 0.0914, 0.0127, 0.8543], ["O", 0.2056, 0.2676, 0.7996], ["O", 0.5601, 0.9618, 0.7683], ["O", 0.2528, 0.4742, 0.9173], ["La", 0.675, 0.993, 0.9303], ["O", 0.7713, 0.5896, 0.6106], ["Ca", 0.3452, 0.3384, 0.9393], ["O", 0.0115, 0.1825, 0.7135], ["O", 0.8596, 0.5699, 0.7791], ["Ca", 0.5962, 0.3535, 0.8727], ["O", 0.8624, 0.4371, 0.6633], ["O", 0.5114, 0.0273, 0.6138], ["O", 0.9206, 0.7803, 0.7266], ["O", 0.6476, 0.8229, 0.6155], ["O", 0.2495, 0.9799, 0.6768], ["La", 0.8267, 0.5923, 0.6974], ["La", 0.8804, 0.8109, 0.8682], ["La", 0.2412, 0.926, 0.8448], ["O", 0.9823, 0.0347, 0.7705], ["O", 0.999, 0.4861, 0.61], ["La", 0.8703, 0.9881, 0.6391], ["O", 0.5343, 0.2283, 0.7834], ["O", 0.9149, 0.4267, 0.9026], ["O", 0.7535, 0.8601, 0.9631], ["O", 0.8698, 0.2853, 0.7561], ["O", 0.6062, 0.543, 0.6834], ["O", 0.0954, 0.1188, 0.6581], ["La", 0.9809, 0.8306, 0.7721], ["O", 0.4751, 0.5342, 0.965], ["O", 0.793, 0.0834, 0.8266], ["La", 0.0136, 0.9977, 0.9411], ["O", 0.9102, 0.0963, 0.9111], ["La", 0.8321, 0.2097, 0.8671], ["La", 0.1547, 0.4541, 0.639], ["O", 0.2214, 0.0578, 0.7351], ["La", 0.4335, 0.812, 0.6378], ["La", 0.3671, 0.0242, 0.9297], ["O", 0.9241, 0.7913, 0.6661], ["La", 0.545, 0.4883, 0.6395], ["La", 0.1734, 0.2462, 0.7513], ["La", 0.0075, 0.3283, 0.9317], ["La", 0.4152, 0.7004, 0.7727], ["O", 0.2509, 0.4956, 0.7479], ["O", 0.4546, 0.0062, 0.7181], ["La", 0.0099, 0.6505, 0.9229], ["O", 0.2478, 0.7621, 0.7522], ["O", 0.5593, 0.7331, 0.7353], ["La", 0.4214, 0.5487, 0.7059], ["O", 0.1375, 0.2608, 0.9635], ["O", 0.2004, 0.9344, 0.8008], ["La", 0.8863, 0.3049, 0.7067], ["O", 0.9067, 0.7939, 0.9151], ["O", 0.856, 0.1661, 0.6131], ["O", 0.378, 0.3281, 0.5999], ["O", 0.3225, 0.6185, 0.6094], ["La", 0.7189, 0.1699, 0.7921], ["O", 0.5, 0.262, 0.652], ["La", 0.6298, 0.4338, 0.7586], ["La", 0.9938, 0.0778, 0.8163], ["La", 0.3311, 0.6666, 0.9467], ["La", 0.6694, 0.6402, 0.935], ["La", 0.362, 0.0035, 0.7634], ["O", 0.3547, 0.4909, 0.6588], ["La", 0.6199, 0.9459, 0.7181], ["O", 0.4754, 0.9386, 0.9621], ["O", 0.5276, 0.5063, 0.7891], ["O", 0.0696, 0.5134, 0.8073], ["La", 0.0476, 0.5258, 0.7615], ["O", 0.3863, 0.1689, 0.8544], ["O", 0.0433, 0.7327, 0.8614], ["Ca", 0.4115, 0.2975, 0.8142], ["O", 0.452, 0.7895, 0.6871], ["O", 0.3908, 0.4345, 0.8495], ["O", 0.5853, 0.103, 0.9045], ["O", 0.1887, 0.8485, 0.6121], ["La", 0.6209, 0.6673, 0.8234], ["O", 0.8213, 0.1747, 0.9621], ["O", 0.7516, 0.3169, 0.8395], ["La", 0.2407, 0.7816, 0.7012], ["O", 0.7388, 0.1106, 0.6731], ["O", 0.0657, 0.53, 0.9612], ["La", 0.435, 0.6061, 0.8819]]}, "structure_after_r2scan": {"lattice_angstrom": [[9.567, 5.524, 0.0], [-9.567, 5.524, 0.0], [0.0, 0.0, 48.976]], "sites_fractional": [["Ga", 0.0021, 0.4968, 0.5743], ["Ga", 0.1653, 0.8334, 0.5752], ["Ga", 0.9926, 0.9881, 0.5718], ["Ga", 0.1816, 0.3298, 0.571], ["Ga", 0.3238, 0.6587, 0.5721], ["Ga", 0.3304, 0.1786, 0.5696], ["Ga", 0.4852, 0.4871, 0.5695], ["Ga", 0.6532, 0.8251, 0.5768], ["Ga", 0.497, 0.0042, 0.5768], ["Ga", 0.6721, 0.3342, 0.5654], ["Ga", 0.8163, 0.6516, 0.574], ["Ga", 0.8378, 0.1645, 0.5762], ["N", 0.1621, 0.6668, 0.5597], ["N", 0.3319, 0.0069, 0.5614], ["N", 0.1565, 0.1556, 0.5573], ["N", 0.3312, 0.5004, 0.5567], ["N", 0.4923, 0.834, 0.5617], ["N", 0.5049, 0.3327, 0.5577], ["N", 0.6543, 0.6602, 0.5604], ["N", 0.8242, 0.9918, 0.5613], ["N", 0.6691, 0.1644, 0.5609], ["N", 0.8375, 0.4985, 0.5585], ["N", 0.9904, 0.8189, 0.5605], ["N", 0.007, 0.3296, 0.5616], ["Ga", 0.1658, 0.667, 0.5204], ["Ga", 0.3331, 0.9997, 0.5209], ["Ga", 0.1642, 0.1649, 0.5185], ["Ga", 0.3326, 0.5009, 0.5181], ["Ga", 0.4995, 0.8335, 0.5214], ["Ga", 0.5, 0.3334, 0.5178], ["Ga", 0.666, 0.6677, 0.5204], ["Ga", 0.8314, 0.9985, 0.5212], ["Ga", 0.6669, 0.1634, 0.5201], ["Ga", 0.8365, 0.5026, 0.5191], ["Ga", 0.9993, 0.8309, 0.5208], ["Ga", 0.0008, 0.3327, 0.5211], ["N", 0.0, 0.5, 0.5068], ["N", 0.1667, 0.8333, 0.5068], ["N", 0.0, 0.0, 0.5068], ["N", 0.1667, 0.3333, 0.5068], ["N", 0.3333, 0.6667, 0.5068], ["N", 0.3333, 0.1667, 0.5068], ["N", 0.5, 0.5, 0.5068], ["N", 0.6667, 0.8333, 0.5068], ["N", 0.5, 0.0, 0.5068], ["N", 0.6667, 0.3333, 0.5068], ["N", 0.8333, 0.6667, 0.5068], ["N", 0.8333, 0.1667, 0.5068], ["Ga", 0.0, 0.5, 0.4668], ["Ga", 0.1667, 0.8333, 0.4668], ["Ga", 0.0, 0.0, 0.4668], ["Ga", 0.1667, 0.3333, 0.4668], ["Ga", 0.3333, 0.6667, 0.4668], ["Ga", 0.3333, 0.1667, 0.4668], ["Ga", 0.5, 0.5, 0.4668], ["Ga", 0.6667, 0.8333, 0.4668], ["Ga", 0.5, 0.0, 0.4668], ["Ga", 0.6667, 0.3333, 0.4668], ["Ga", 0.8333, 0.6667, 0.4668], ["Ga", 0.8333, 0.1667, 0.4668], ["N", 0.1667, 0.6667, 0.4538], ["N", 0.3333, 1.0, 0.4538], ["N", 0.1667, 0.1667, 0.4538], ["N", 0.3333, 0.5, 0.4538], ["N", 0.5, 0.8333, 0.4538], ["N", 0.5, 0.3333, 0.4538], ["N", 0.6667, 0.6667, 0.4538], ["N", 0.8333, 1.0, 0.4538], ["N", 0.6667, 0.1667, 0.4538], ["N", 0.8333, 0.5, 0.4538], ["N", 0.0, 0.8333, 0.4538], ["N", 1.0, 0.3333, 0.4538], ["Ga", 0.1667, 0.6667, 0.4138], ["Ga", 0.3333, 1.0, 0.4138], ["Ga", 0.1667, 0.1667, 0.4138], ["Ga", 0.3333, 0.5, 0.4138], ["Ga", 0.5, 0.8333, 0.4138], ["Ga", 0.5, 0.3333, 0.4138], ["Ga", 0.6667, 0.6667, 0.4138], ["Ga", 0.8333, 1.0, 0.4138], ["Ga", 0.6667, 0.1667, 0.4138], ["Ga", 0.8333, 0.5, 0.4138], ["Ga", 0.0, 0.8333, 0.4138], ["Ga", 1.0, 0.3333, 0.4138], ["N", 0.0, 0.5, 0.4007], ["N", 0.1667, 0.8333, 0.4007], ["N", 0.0, 0.0, 0.4007], ["N", 0.1667, 0.3333, 0.4007], ["N", 0.3333, 0.6667, 0.4007], ["N", 0.3333, 0.1667, 0.4007], ["N", 0.5, 0.5, 0.4007], ["N", 0.6667, 0.8333, 0.4007], ["N", 0.5, 0.0, 0.4007], ["N", 0.6667, 0.3333, 0.4007], ["N", 0.8333, 0.6667, 0.4007], ["N", 0.8333, 0.1667, 0.4007], ["Ga", 0.0, 0.5, 0.3608], ["Ga", 0.1667, 0.8333, 0.3608], ["Ga", 0.0, 0.0, 0.3608], ["Ga", 0.1667, 0.3333, 0.3608], ["Ga", 0.3333, 0.6667, 0.3608], ["Ga", 0.3333, 0.1667, 0.3608], ["Ga", 0.5, 0.5, 0.3608], ["Ga", 0.6667, 0.8333, 0.3608], ["Ga", 0.5, 0.0, 0.3608], ["Ga", 0.6667, 0.3333, 0.3608], ["Ga", 0.8333, 0.6667, 0.3608], ["Ga", 0.8333, 0.1667, 0.3608], ["N", 0.1667, 0.6667, 0.3477], ["N", 0.3333, 1.0, 0.3477], ["N", 0.1667, 0.1667, 0.3477], ["N", 0.3333, 0.5, 0.3477], ["N", 0.5, 0.8333, 0.3477], ["N", 0.5, 0.3333, 0.3477], ["N", 0.6667, 0.6667, 0.3477], ["N", 0.8333, 1.0, 0.3477], ["N", 0.6667, 0.1667, 0.3477], ["N", 0.8333, 0.5, 0.3477], ["N", 0.0, 0.8333, 0.3477], ["N", 1.0, 0.3333, 0.3477], ["H", 0.3333, 1.0, 0.3269], ["H", 0.1667, 0.1667, 0.3269], ["H", 0.3333, 0.5, 0.3269], ["H", 0.5, 0.8333, 0.3269], ["H", 0.6667, 0.6667, 0.3269], ["H", 0.6667, 0.1667, 0.3269], ["H", 0.8333, 0.5, 0.3269], ["H", 0.0, 0.8333, 0.3269], ["H", 1.0, 0.3333, 0.3269], ["Ga", 0.0102, 0.5052, 0.9971], ["Ga", 0.1682, 0.8472, 0.9959], ["Ga", 0.9996, 0.9994, 0.0082], ["Ga", 0.1605, 0.3225, 0.9982], ["Ga", 0.3361, 0.6664, 0.0104], ["Ga", 0.3455, 0.1702, 0.9978], ["Ga", 0.4999, 0.5073, 0.0003], ["Ga", 0.6845, 0.8378, 0.9979], ["Ga", 0.4985, 0.995, 0.9973], ["Ga", 0.6688, 0.3368, 0.0042], ["Ga", 0.8321, 0.6583, 0.9982], ["Ga", 0.8343, 0.1721, 0.9978], ["N", 0.1715, 0.6784, 0.0124], ["N", 0.3376, 0.0014, 0.0124], ["N", 0.1742, 0.164, 0.0134], ["N", 0.325, 0.4921, 0.0144], ["N", 0.5105, 0.8334, 0.0125], ["N", 0.5047, 0.3419, 0.0136], ["N", 0.6715, 0.6685, 0.0133], ["N", 0.8369, 0.0093, 0.0144], ["N", 0.6627, 0.1647, 0.0121], ["N", 0.842, 0.4973, 0.0133], ["N", 0.9967, 0.8288, 0.013], ["N", 0.0022, 0.3356, 0.0123], ["Ga", 0.1634, 0.6683, 0.0529], ["Ga", 0.3336, 1.0, 0.0518], ["Ga", 0.1701, 0.1685, 0.0533], ["Ga", 0.332, 0.4958, 0.054], ["Ga", 0.5051, 0.8372, 0.0531], ["Ga", 0.4999, 0.3342, 0.0532], ["Ga", 0.6678, 0.6673, 0.0524], ["Ga", 0.8319, 0.0016, 0.0537], ["Ga", 0.6661, 0.1655, 0.0525], ["Ga", 0.8353, 0.5003, 0.0529], ["Ga", 0.9995, 0.8302, 0.0531], ["Ga", 0.0002, 0.3338, 0.0518], ["N", 0.0, 0.5, 0.0661], ["N", 0.1667, 0.8333, 0.0661], ["N", 0.0, 0.0, 0.0661], ["N", 0.1667, 0.3333, 0.0661], ["N", 0.3333, 0.6667, 0.0661], ["N", 0.3333, 0.1667, 0.0661], ["N", 0.5, 0.5, 0.0661], ["N", 0.6667, 0.8333, 0.0661], ["N", 0.5, 0.0, 0.0661], ["N", 0.6667, 0.3333, 0.0661], ["N", 0.8333, 0.6667, 0.0661], ["N", 0.8333, 0.1667, 0.0661], ["Ga", 0.0, 0.5, 0.1061], ["Ga", 0.1667, 0.8333, 0.1061], ["Ga", 0.0, 0.0, 0.1061], ["Ga", 0.1667, 0.3333, 0.1061], ["Ga", 0.3333, 0.6667, 0.1061], ["Ga", 0.3333, 0.1667, 0.1061], ["Ga", 0.5, 0.5, 0.1061], ["Ga", 0.6667, 0.8333, 0.1061], ["Ga", 0.5, 0.0, 0.1061], ["Ga", 0.6667, 0.3333, 0.1061], ["Ga", 0.8333, 0.6667, 0.1061], ["Ga", 0.8333, 0.1667, 0.1061], ["N", 0.1667, 0.6667, 0.1191], ["N", 0.3333, 1.0, 0.1191], ["N", 0.1667, 0.1667, 0.1191], ["N", 0.3333, 0.5, 0.1191], ["N", 0.5, 0.8333, 0.1191], ["N", 0.5, 0.3333, 0.1191], ["N", 0.6667, 0.6667, 0.1191], ["N", 0.8333, 1.0, 0.1191], ["N", 0.6667, 0.1667, 0.1191], ["N", 0.8333, 0.5, 0.1191], ["N", 0.0, 0.8333, 0.1191], ["N", 1.0, 0.3333, 0.1191], ["Ga", 0.1667, 0.6667, 0.1591], ["Ga", 0.3333, 1.0, 0.1591], ["Ga", 0.1667, 0.1667, 0.1591], ["Ga", 0.3333, 0.5, 0.1591], ["Ga", 0.5, 0.8333, 0.1591], ["Ga", 0.5, 0.3333, 0.1591], ["Ga", 0.6667, 0.6667, 0.1591], ["Ga", 0.8333, 1.0, 0.1591], ["Ga", 0.6667, 0.1667, 0.1591], ["Ga", 0.8333, 0.5, 0.1591], ["Ga", 0.0, 0.8333, 0.1591], ["Ga", 1.0, 0.3333, 0.1591], ["N", 0.0, 0.5, 0.1722], ["N", 0.1667, 0.8333, 0.1722], ["N", 0.0, 0.0, 0.1722], ["N", 0.1667, 0.3333, 0.1722], ["N", 0.3333, 0.6667, 0.1722], ["N", 0.3333, 0.1667, 0.1722], ["N", 0.5, 0.5, 0.1722], ["N", 0.6667, 0.8333, 0.1722], ["N", 0.5, 0.0, 0.1722], ["N", 0.6667, 0.3333, 0.1722], ["N", 0.8333, 0.6667, 0.1722], ["N", 0.8333, 0.1667, 0.1722], ["Ga", 0.0, 0.5, 0.2121], ["Ga", 0.1667, 0.8333, 0.2121], ["Ga", 0.0, 0.0, 0.2121], ["Ga", 0.1667, 0.3333, 0.2121], ["Ga", 0.3333, 0.6667, 0.2121], ["Ga", 0.3333, 0.1667, 0.2121], ["Ga", 0.5, 0.5, 0.2121], ["Ga", 0.6667, 0.8333, 0.2121], ["Ga", 0.5, 0.0, 0.2121], ["Ga", 0.6667, 0.3333, 0.2121], ["Ga", 0.8333, 0.6667, 0.2121], ["Ga", 0.8333, 0.1667, 0.2121], ["N", 0.1667, 0.6667, 0.2252], ["N", 0.3333, 1.0, 0.2252], ["N", 0.1667, 0.1667, 0.2252], ["N", 0.3333, 0.5, 0.2252], ["N", 0.5, 0.8333, 0.2252], ["N", 0.5, 0.3333, 0.2252], ["N", 0.6667, 0.6667, 0.2252], ["N", 0.8333, 1.0, 0.2252], ["N", 0.6667, 0.1667, 0.2252], ["N", 0.8333, 0.5, 0.2252], ["N", 0.0, 0.8333, 0.2252], ["N", 1.0, 0.3333, 0.2252], ["H", 0.3333, 1.0, 0.246], ["H", 0.1667, 0.1667, 0.246], ["H", 0.3333, 0.5, 0.246], ["H", 0.5, 0.8333, 0.246], ["H", 0.6667, 0.6667, 0.246], ["H", 0.6667, 0.1667, 0.246], ["H", 0.8333, 0.5, 0.246], ["H", 0.0, 0.8333, 0.246], ["H", 1.0, 0.3333, 0.246], ["O", 0.393, 0.7225, 0.8178], ["O", 0.5282, 0.7531, 0.926], ["O", 0.2682, 0.7895, 0.9144], ["O", 0.155, 0.8929, 0.9607], ["La", 0.9722, 0.6668, 0.6356], ["Ca", 0.1995, 0.4969, 0.8254], ["O", 0.8071, 0.598, 0.9637], ["La", 0.6952, 0.2475, 0.6395], ["La", 0.8863, 0.6008, 0.8276], ["O", 0.408, 0.4074, 0.7298], ["O", 0.8519, 0.867, 0.8145], ["La", 0.2339, 0.0918, 0.6346], ["O", 0.6444, 0.8291, 0.8716], ["O", 0.5103, 0.4817, 0.9052], ["O", 0.0404, 0.3063, 0.8544], ["O", 0.0121, 0.9842, 0.6083], ["O", 0.1606, 0.6509, 0.6577], ["O", 0.403, 0.2032, 0.9628], ["La", 0.2047, 0.2606, 0.8752], ["O", 0.2256, 0.1311, 0.9142], ["La", 0.4529, 0.269, 0.6992], ["O", 0.7126, 0.6244, 0.852], ["O", 0.6718, 0.3903, 0.7186], ["La", 0.0413, 0.0467, 0.6995], ["O", 0.0013, 0.6025, 0.7129], ["O", 0.0745, 0.0523, 0.8526], ["O", 0.1887, 0.3197, 0.7995], ["O", 0.5503, 0.0173, 0.7654], ["O", 0.2443, 0.4834, 0.9173], ["La", 0.6835, 0.9962, 0.9277], ["O", 0.7542, 0.5793, 0.6083], ["Ca", 0.3464, 0.3517, 0.9384], ["O", 0.0346, 0.259, 0.7089], ["O", 0.8509, 0.6216, 0.7784], ["Ca", 0.5715, 0.4062, 0.8674], ["O", 0.829, 0.4578, 0.6629], ["O", 0.5023, 0.0279, 0.6137], ["O", 0.9199, 0.8341, 0.724], ["O", 0.6346, 0.8057, 0.6141], ["O", 0.208, 0.9964, 0.6756], ["La", 0.8098, 0.6345, 0.698], ["La", 0.8693, 0.8601, 0.8701], ["La", 0.2272, 0.9741, 0.8421], ["O", 0.9669, 0.0856, 0.7683], ["O", 0.9787, 0.4803, 0.6109], ["La", 0.8512, 0.9784, 0.6373], ["O", 0.5219, 0.2814, 0.7825], ["O", 0.9209, 0.4462, 0.8997], ["O", 0.7658, 0.8702, 0.964], ["O", 0.8776, 0.3379, 0.7547], ["O", 0.5775, 0.5497, 0.6829], ["O", 0.0842, 0.158, 0.6532], ["La", 0.9672, 0.8824, 0.7706], ["O", 0.4715, 0.54, 0.9655], ["O", 0.772, 0.1322, 0.8237], ["La", 0.0286, 0.0129, 0.9402], ["O", 0.9251, 0.1052, 0.9105], ["La", 0.8059, 0.249, 0.8658], ["La", 0.1295, 0.4355, 0.6407], ["O", 0.2091, 0.1147, 0.7326], ["La", 0.3856, 0.7949, 0.6371], ["La", 0.382, 0.043, 0.9279], ["O", 0.8828, 0.8013, 0.6613], ["La", 0.5405, 0.5208, 0.6389], ["La", 0.1611, 0.3022, 0.7511], ["La", 0.0019, 0.34, 0.9311], ["La", 0.4091, 0.7518, 0.7711], ["O", 0.2435, 0.5538, 0.7457], ["O", 0.4332, 0.0555, 0.7148], ["La", 0.0249, 0.6769, 0.9103], ["O", 0.239, 0.8146, 0.7506], ["O", 0.5505, 0.7734, 0.733], ["La", 0.4023, 0.5909, 0.7052], ["O", 0.1362, 0.2648, 0.9628], ["O", 0.1839, 0.9799, 0.7978], ["La", 0.8811, 0.3536, 0.7065], ["O", 0.9029, 0.8051, 0.9148], ["O", 0.8374, 0.1649, 0.6134], ["O", 0.328, 0.3257, 0.5965], ["O", 0.2923, 0.6015, 0.6075], ["La", 0.7106, 0.2253, 0.789], ["O", 0.4798, 0.2831, 0.6486], ["La", 0.6155, 0.4907, 0.7591], ["La", 0.9756, 0.1259, 0.8153], ["La", 0.3232, 0.6812, 0.9474], ["La", 0.6736, 0.649, 0.936], ["La", 0.3514, 0.0586, 0.761], ["O", 0.3493, 0.5343, 0.6565], ["La", 0.5954, 0.9896, 0.7155], ["O", 0.479, 0.9481, 0.9612], ["O", 0.5172, 0.5623, 0.7906], ["O", 0.0445, 0.549, 0.808], ["La", 0.0394, 0.5807, 0.7618], ["O", 0.3689, 0.207, 0.8517], ["O", 0.0353, 0.7679, 0.8641], ["Ca", 0.3924, 0.346, 0.8128], ["O", 0.4264, 0.822, 0.6851], ["O", 0.3812, 0.474, 0.8504], ["O", 0.5977, 0.1148, 0.9046], ["O", 0.1861, 0.8423, 0.6123], ["La", 0.6085, 0.728, 0.8241], ["O", 0.8194, 0.1795, 0.9615], ["O", 0.7324, 0.3693, 0.8401], ["La", 0.2185, 0.8187, 0.7014], ["O", 0.7279, 0.1466, 0.6765], ["O", 0.0703, 0.5325, 0.9616], ["La", 0.4333, 0.6409, 0.8843]]}, "definitions": "The barrier for holes is the channel's valence edge less the insulator's, and that for electrons is the insulator's conduction edge less the channel's. By our own rule, the glass's valence edge passes over one filled level for every 20 anions, which in oxides usually puts it 0.2 to 0.7 eV under the highest, and with nitrogen can put it further. Its conduction edge passes over up to as many empty levels that are spread over fewer than ten atoms.", "run_times": ["r²SCAN and HSE06 on the channel's crystal (4 atoms): 11 s on 16 vCPUs (Intel Xeon).", "melt, quench and vibrations of the glass with PET-MAD, 6 runs (93 atoms): 1,670 to 1,795 s each on 4 vCPUs (AMD EPYC).", "r²SCAN relaxation of the glass in the DFT code, 6 runs (93 atoms): 299 to 1,258 s each on 16 vCPUs (AMD EPYC, Intel Xeon).", "levels of the glass in the DFT code, once with HSE06 and twice with dielectric-dependent PBE0, 6 runs (93 atoms): 325 to 815 s each on 16 vCPUs (AMD EPYC, Intel Xeon).", "melt and quench of the insulator on the channel with PET-MAD, 10 runs (275 atoms): 1,062 to 3,047 s each on 16 vCPUs (AMD EPYC).", "r²SCAN relaxation of the stack in the DFT code, 10 runs (365 atoms): 482 to 2,438 s each on 16 vCPUs (AMD EPYC, Intel Xeon)."]}